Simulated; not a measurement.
{"formula": "ScNb4Mn5", "space_group": "P4/mmm", "property": "relaxed structure and formation energy", "method": {"name": "r²SCAN", "program": "dft", "known_error": "On magnetic metals in our tests, it missed measured formation enthalpies by 0.08 eV per atom and volumes by 2% on average. Its competing phases and elements may have used any of our builds. Put on one zero, their energies agreed within 0.13 meV per atom in nine of ten, but about one magnetic run in fifty ended in another state."}, "notes": ["A learned potential took the relaxation's first steps, and DFT finished it. No distortion of lower symmetry was looked for, except any that an order of spins or orbitals brings, so the crystal may be unstable against one.", "The hull is built from a list of measured and predicted phases of these elements, in the same method. Most of those were relaxed by a learned potential and then loosely by DFT, which in a few left the potential's cell as it was.", "In our tests the cohesive energies of 22 transition metals missed by 0.4 eV per atom on average, and a compound carries its elements' errors in proportion.", "The states at the Fermi level are averaged over about 0.1 eV.", "A label such as Nb1 counts that element's sites, in the structure's order.", "The formation energy is relative to hcp Sc (ferromagnetic in r²SCAN, unlike the real metal; the moments lower that metal by about 40 meV per Sc atom), bcc Nb and antiferromagnetic δ-Mn (lower in r²SCAN than its usual form).", "Our list of phases has no other structure of this formula, so none was compared.", "r²SCAN can give a metal moments that are too large, or that the real one lacks, and can choose the wrong order.", "r²SCAN's large moments on Mn made several metals' volumes over 5% too large in our tests."], "values": {"formation_energy_eV_per_atom": 0.046, "energy_above_hull_meV_per_atom": 104, "cohesive_energy_eV_per_atom": 4.54, "band_gap_eV": 0.0, "states_at_fermi_level_per_eV_per_atom": 0.66, "unenhanced_sommerfeld_coefficient_mJ_per_K2_per_mol_of_atoms": 1.56, "density_g_per_cm3": 7.43, "volume_Å3_per_atom": 15.45, "magnetic_order": "ferromagnetic", "kind_of_order_is_decided_in_this_method": true, "net_moment_μB_per_formula_unit": 5.2, "dimensions_of_bonding": 3, "is_polar": false, "nearest_neighbours_Å": {"Nb–Mn": 2.64, "Sc–Mn": 2.95}, "neighbours": {"Sc": "8 Mn at 2.95 Å and 4 Sc at 3.06 Å [cuboctahedron]", "Nb1": "8 Mn (4 at 2.64 and 4 at 2.73 Å) and 5 Nb (1 at 3.04 and 4 at 3.06 Å)", "Nb2": "8 Mn (4 at 2.65 and 4 at 2.66 Å) and 6 Nb (1 at 3.03, 1 at 3.04 and 4 at 3.06 Å)", "Mn1": "8 Nb at 2.65 Å and 6 Mn at 3.06 Å", "Mn2": "4 Nb at 2.73 Å, 4 Sc at 2.95 Å and 5 Mn (4 at 3.06 and 1 at 3.16 Å)", "Mn3": "8 Nb (4 at 2.64 and 4 at 2.66 Å) and 6 Mn (5 at 3.06 and 1 at 3.16 Å)"}, "shortest_distances_of_other_pairs_Å": {"Sc–Nb": 3.66}, "lowest_mixture_of_other_formulas": [{"formula": "NbMn2", "space_group": "Ama2", "share_of_atoms": 0.45, "formation_energy_eV_per_atom": -0.037}, {"formula": "ScMn2", "space_group": "Fd-3m", "share_of_atoms": 0.3, "formation_energy_eV_per_atom": -0.138, "structure_is_by_analogy": true}, {"formula": "Nb", "share_of_atoms": 0.25}], "energy_above_that_mixture_meV_per_atom": 104}, "structure": {"cell": {"a": 3.065, "c": 16.449}, "sites": [["Sc", "1a", 0, 0, 0], ["Nb", "2g", 0, 0, 0.2227], ["Nb", "2g", 0, 0, 0.4078], ["Mn", "1d", 0.5, 0.5, 0.5], ["Mn", "2h", 0.5, 0.5, 0.1218], ["Mn", "2h", 0.5, 0.5, 0.3141]], "relaxed_in": "r²SCAN", "before_relaxation": {"source": "a guess, made by putting other elements into a known structure and scaling its cell", "space_group": "P4/mmm", "cell": {"a": 3.079, "c": 15.478}, "sites": [["Sc", "1a", 0, 0, 0], ["Nb", "2g", 0, 0, 0.1994], ["Nb", "2g", 0, 0, 0.4], ["Mn", "1d", 0.5, 0.5, 0.5], ["Mn", "2h", 0.5, 0.5, 0.108], ["Mn", "2h", 0.5, 0.5, 0.3033]]}}, "run_times": {"relaxation_and_ground_state": ["The learned potential PET-OMat, first guess at the structure, which DFT may not use (10 atoms): 7 s on 4 vCPUs (AMD EPYC).", "r²SCAN single point, 26 runs (10 atoms): from 10 s (324 k-points, light settings) to 57 s (576 k-points, spin-polarised) on 4 vCPUs (AMD EPYC), summing to 12 min.", "r²SCAN single point, 16 runs (20 atoms, spin-polarised): from 15 s (144 k-points, light settings) to 46 s (288 k-points) on 16 vCPUs (AMD EPYC), summing to 7.6 min.", "r²SCAN relaxation, 8 runs: from 9 s (10 atoms, 288 k-points, 5 steps) to 65 s (20 atoms, 144 k-points, spin-polarised, 8 steps) on 16 vCPUs (AMD EPYC), summing to 4.1 min.", "r²SCAN single point, 10 runs (20 atoms, spin-polarised, light settings): from 45 s (196 k-points) to 1.8 min (200 k-points) on 16 vCPUs (AMD EPYC), summing to 10 min.", "r²SCAN single point, 2 runs (spin-polarised, light settings): 5.6 min (40 atoms, 128 k-points) and 7.5 min (20 atoms, 200 k-points) on 32 vCPUs.", "r²SCAN single point, 2 runs (10 atoms, 288 k-points, spin-polarised, light settings): 57 to 64 s each on 4 vCPUs (AMD EPYC).", "r²SCAN single point with band energies (10 atoms, 576 k-points, bands at 162 k-points, spin-polarised): 22 s on 16 vCPUs (AMD EPYC).", "Together these used 14 vCPU-hours."]}}